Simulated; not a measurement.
{"formula": "YCu2O4", "space_group": "C2/c", "property": "pair of antisites", "of": {"defect": "Cu and Y on each other's sites", "charge": 0}, "method": {"name": "r²SCAN supercell, relaxed in a fixed cell", "program": "dft", "known_error": "It wasn't checked against measurement; in our tests larger cells changed it by up to 0.52 eV, and may change it by more where the two atoms aren't neighbours or leave their sites."}, "notes": ["Two nearby atoms of unlike elements, from among Cu and Y, were exchanged in an antiferromagnetic supercell of 84 atoms that repeats every 10.1 Å, and all atoms were relaxed in the fixed cell.", "Only the neutral defect was calculated, though in a crystal with a gap a charged one may cost less.", "An element's sites are numbered in the order in which the structure lists them.", "The remaining notes are on the crystal's structure and ground state.", "r²SCAN can choose the wrong magnetic order, or give one to a crystal that really has none."], "caution": "The crystal's structure or ground state is in some doubt; see the notes after the results.", "structure": {"cell": {"a": 7.843, "b": 9.561, "c": 5.599, "beta": 133.68}, "sites": [["Y", "4e", 0, 0.3752, 0.25], ["Cu", "4a", 0, 0, 0], ["Cu", "4c", 0.25, 0.25, 0], ["O", "8f", 0.154, 0.1786, 0.1954], ["O", "8f", 0.2106, 0.425, 0.0995]], "relaxed_in": "r²SCAN", "starting_structure": "a calculated one from the Materials Project"}, "values": {"energy_to_exchange_two_nearby_atoms_eV": 3.36}, "ground_state": {"method": "r²SCAN", "program": "dft", "energy_above_hull_meV_per_atom": 0, "magnetic_order": "antiferromagnetic"}, "notes_on_the_results": {"notes": ["The cheapest pair is Cu1–Y (3.34 Å), whose exchange takes 3.36 eV.", "The mean distance to the atoms that were nearest to each site goes from 1.92 to 2.19 Å with Y on Cu1's site (4 O) and from 2.37 to 2.42 Å with Cu on Y's site (8 O, which end at 2.02 to 3.03 Å). Those atoms are each site's nearest before the swap, and needn't be so afterwards. The distances that shorten by 0.4 Å or more, to under 3.6 Å, are 1 O–Y from 2.78 to 2.25 Å, 1 O–Y from 3.18 to 2.51 Å, 1 Cu–Y from 3.71 to 3.25 Å, 1 O–Y from 3.65 to 3.24 Å, 1 Cu–Cu from 3.85 to 3.41 Å and 1 Cu–O from 3.90 to 3.48 Å. One Y atom moves by 0.6 Å.", "The exchanged atoms' moments: Cu +0.6 μB, against +0.6 on its own site. Each is counted in a sphere whose size follows the atom's shortest bond, so part of a change can come from that. The crystal's gap in r²SCAN is 0.40 eV, and the swap leaves 1.0 electrons in it, about 0.1 eV above the valence band.", "A learned potential (PET-OMat) gave DFT its first guesses, and found no other low minimum by pushing the atoms around this pair, leaving aside any in which it goes back. Also relaxed: Cu1–Y (3.42 Å), 0.49 eV higher; Cu2–Y (3.40 Å), 0.57 eV higher. A further pair was relaxed only with that potential, which puts Cu2–Y (3.32 Å) higher, though it can misrank them.", "The remaining notes are on the crystal's structure and ground state.", "Without a U, the gap in r²SCAN of a compound with moments on an open d shell can be several times too narrow."]}, "run_times": {"this_property": ["The learned potential PET-OMat, relaxations of a supercell with an antisite pair (84 atoms, 4 defect positions): 73 s on 16 vCPUs (AMD EPYC).", "r²SCAN relaxation in a fixed cell, 5 runs (84 atoms, 12 k-points, spin-polarised): from 1.8 min (5 steps) to 3.7 min (9 steps) on 16 vCPUs (AMD EPYC), summing to 12 min.", "r²SCAN single point, 5 runs (84 atoms, spin-polarised): from 70 s (12 k-points) to 5.3 min (48 k-points) on 16 vCPUs (AMD EPYC), summing to 10 min.", "r²SCAN single point, 2 runs (14 atoms, spin-polarised): 20 s (72 k-points) and 1.9 min (288 k-points) on 4 vCPUs (Intel Xeon).", "Together these used 6.3 vCPU-hours.", "Its runs, timed or not, include those on the perfect crystal."]}}